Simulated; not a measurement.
{"title": "Cl* + H* → HCl(g), at facing atoms of two dimer rows (Ge–Cl and Sn–H) on otherwise H-covered Ge(001)-2×1", "sort": "recombinative desorption", "process": "epitaxy on Ge from the vapour, or its doping, pretreatment or contamination", "equation": "Cl* + H* → HCl(g)", "surface": "H-covered Ge(001)-2×1: rows of dimers, eight to a cell. Each dangling bond bears H, except at the reacting site. The site is facing atoms of two dimer rows (Ge and Sn), of which the first bears Cl and the second H. In the equation, * marks a group on the surface.", "series": [{"series": "recombinative desorption, as the site's atoms change (reaction: Cl* + H* → HCl(g); crystal: Ge; face: (001)-2×1; cover of the other sites: H; site: facing atoms of two dimer rows)", "what_changes": "the site's atoms", "here": "at facing atoms of two dimer rows (Ge–Cl and Sn–H)"}, {"series": "recombinative desorption, as the site changes (reaction: Cl* + H* → HCl(g); crystal: Ge; face: (001)-2×1; cover of the other sites: H; site's atoms: Ge and Sn)", "what_changes": "the site", "here": "at facing atoms of two dimer rows (Ge–Cl and Sn–H)"}, {"series": "recombinative desorption, as the reaction changes (crystal: Ge; face: (001)-2×1; cover of the other sites: H; site: facing atoms of two dimer rows; site's atoms: Ge and Sn)", "what_changes": "the reaction", "here": "Cl* + H* → HCl(g), at facing atoms of two dimer rows (Ge–Cl and Sn–H)"}, {"series": "recombinative desorption, as the cover of the other sites changes (reaction: Cl* + H* → HCl(g); crystal: Ge; face: (001)-2×1; at facing atoms of two dimer rows (Ge–Cl and Sn–H))", "what_changes": "the cover of the other sites", "here": "H"}], "method": {"slab": "The slab has 7 atomic layers, and was built at the bulk's r²SCAN+rVV10 lattice constants. Its lowest two layers are held, as is the underside's ending of H. The top's reconstruction and cover were chosen, and weren't tested against others. For this record DFT relaxed all but the 64 held atoms of the slab's 160 (SnGe₁₁₁H₄₇Cl), in a periodic cell of 16.00 by 16.00 Å at 90° (2.56 nm²) that is 25 Å high.", "dft": "Plane-wave PAW DFT in our DFT code, with a cutoff of 510 eV (around which the plane waves fade out), the single k-point (0.25, 0.25), Gaussian smearing of 0.02 eV and a dipole correction. Each gas is one molecule in a box, at the same cutoff. Structures were converged on r²SCAN+rVV10's own forces, to 0.03 eV/Å unless a doubt says otherwise, by our optimiser, in which a learned potential only chooses the next point. Each energy is then a single point with a search for lower electronic states, magnetic ones included. The values in HSE06-D3(BJ), rev-vdW-DF2 and RPBE are such single points on r²SCAN+rVV10's structures, and not those methods' own minima or saddles. RPBE has no dispersion term, so can put a state that dispersion binds, as it does a large adsorbed molecule, far too high.", "search": "Paths were searched with the potential PET-MAD (PET-MAD-S 1.6, learned from r²SCAN without spin), with D3(BJ) added. From 1 choice of reacting atoms it relaxed 96 poses with the bonds half made, tried to climb from 2 of them to saddles, and drove the bonds from 10 other starts, and found 12 paths, repeats included. One of the lowest paths was then tried in DFT. Each saddle has a negative curvature in DFT, and was followed down on both sides. A lower path, or another reaction altogether, may exist.", "zero_point_terms": "They are harmonic, from the vibrations of 12 atoms at and around the reacting bonds, with all the others held. Each is for r²SCAN+rVV10's own states, and needn't suit a method whose value is between others."}, "known_errors": ["This sort of step missed our check against measurements. Against 6 measured barriers to the desorption of H₂ from Si, Ge and diamond, and of HCl and HBr from Ge, with zero-point terms added and the lowest of our mechanisms for each, r²SCAN+rVV10 was off by 0.33 eV on average (15% of their mean size), and too high in 4. On the same structures the error was 0.34 eV (15%) in HSE06-D3(BJ), 0.43 eV (19%) in rev-vdW-DF2, 0.49 eV (21%) in RPBE. Of 8 differences over 0.3 eV between those cases, r²SCAN+rVV10 had the right sign in 8, and was off by 0.63 eV (39%) on average. Most of the references rest on desorption peaks with an assumed prefactor, and are uncertain by about 15%. The largest misses, on diamond, are each for one mechanism. ", "In 94 random steps of this kind, a second search with two to four times the tries found a path more than 0.1 eV lower, or one with no barrier, in 6, where barriers averaged 1.0 eV. Six slower ones hadn't ended, and neither search can find a mechanism that wasn't among its routes.", "On our structures, mostly of non-metals, VASP's single points repeated 133 of r²SCAN+rVV10's barriers to 0.008 eV on average (1% of their mean size), and 159 reaction energies to 0.012 eV (1%). A finer k-mesh moved such values by under 0.01 eV on average (under 1%), and by 0.17 eV at most.", "Energies are electronic ones, extrapolated to no smearing, with no zero-point, thermal or entropy terms and no spin–orbit coupling. They hold for this slab and coverage, and the slab's size wasn't varied for this case."], "reacting_bonds": {"site_and_mechanism": "the two groups join and leave", "bonds_to_form": ["Cl160–H159"], "bonds_to_break": ["Sn10–H159"], "bonds_free_to_break_or_stay": ["Ge11–Cl160"]}, "outcome": "One saddle was found on the path. The path's largest rise is from the surface before the step to the products apart.", "values": [{"quantity": "barrier", "definition": "The energy of the saddle less that of the surface before the step.", "eV": {"r²SCAN+rVV10": 1.94, "HSE06-D3(BJ)": 1.99, "rev-vdW-DF2": 1.71, "RPBE": 1.76}, "agreement": "The slab's 3 methods with dispersion span 0.28 eV, or 14% of r²SCAN+rVV10's value.", "zero_point_term_to_add_eV": {"r²SCAN+rVV10": -0.04}}, {"quantity": "reverse barrier", "definition": "The energy of the saddle less that of the path's end.", "eV": {"r²SCAN+rVV10": 0.09, "HSE06-D3(BJ)": 0.13, "rev-vdW-DF2": 0.03, "RPBE": 0.12}, "agreement": "The slab's 3 methods with dispersion span 0.10 eV.", "zero_point_term_to_add_eV": {"r²SCAN+rVV10": -0.03}}, {"quantity": "largest rise", "definition": "Each method's own largest rise from one state to a later one, between the reactants and the products, among the states that it calculated. In r²SCAN+rVV10 it's from the surface before the step to the products apart.", "eV": {"r²SCAN+rVV10": 2.06, "HSE06-D3(BJ)": 2.11, "rev-vdW-DF2": 1.88, "RPBE": 1.76}, "agreement": "The slab's 3 methods with dispersion span 0.23 eV, or 11% of r²SCAN+rVV10's value.", "zero_point_term_to_add_eV": {"r²SCAN+rVV10": -0.03}}, {"quantity": "reaction energy", "definition": "The energy of the products apart less that of the surface before the step. It's negative where the step releases energy. The surface after is the lowest of 3 relaxed forms.", "eV": {"r²SCAN+rVV10": 2.06, "HSE06-D3(BJ)": 2.11, "rev-vdW-DF2": 1.88, "RPBE": 1.58}, "agreement": "The slab's 3 methods with dispersion agree on the sign, and span 0.23 eV, or 11% of r²SCAN+rVV10's value. RPBE, without dispersion, has the same sign as r²SCAN+rVV10.", "zero_point_term_to_add_eV": {"r²SCAN+rVV10": -0.03}}, {"quantity": "reaction energy before anything leaves", "definition": "The energy of the path's end less that of the surface before the step.", "eV": {"r²SCAN+rVV10": 1.85, "HSE06-D3(BJ)": 1.85, "rev-vdW-DF2": 1.68, "RPBE": 1.64}, "agreement": "The slab's 3 methods with dispersion agree on the sign, and span 0.17 eV, or 9% of r²SCAN+rVV10's value. RPBE, without dispersion, has the same sign as r²SCAN+rVV10.", "zero_point_term_to_add_eV": {"r²SCAN+rVV10": -0.02}}, {"quantity": "desorption energy of what leaves", "definition": "The energy of the products apart less that of the path's end. It includes the surface's relaxation afterwards, and no barrier to it was searched for.", "eV": {"r²SCAN+rVV10": 0.21, "HSE06-D3(BJ)": 0.25, "rev-vdW-DF2": 0.2, "RPBE": -0.06}, "agreement": "The slab's 3 methods with dispersion agree on the sign, and span 0.05 eV, or 24% of r²SCAN+rVV10's value. RPBE, without dispersion, has the opposite sign to r²SCAN+rVV10.", "zero_point_term_to_add_eV": {"r²SCAN+rVV10": -0.01}}], "rate_constants": {"about": "log₁₀ of rates in s⁻¹ over one saddle at one site, by harmonic transition-state theory. Each takes its method's energies, and r²SCAN+rVV10's quantum vibrations of the atoms that the zero-point terms cover, with those under 50 cm⁻¹ raised to that. The spread is that of the methods with dispersion. It isn't the whole error, since tunnelling, other paths, anharmonic motion and the other atoms' entropy are left out. None is given where a barrier is too low for the theory, or from a molecule that the method binds by under 3kT. They haven't been checked against measurements, and aren't rates of growth or etching.", "tables": [{"of": "From the surface before the step over the saddle. The products lie above this saddle, so the whole step can be far slower.", "rates": [{"celsius": 300, "log10_per_second": {"r²SCAN+rVV10": -3.5, "HSE06-D3(BJ)": -3.9, "rev-vdW-DF2": -1.4, "RPBE": -1.9}, "spread_in_decades": 2.5}, {"celsius": 400, "log10_per_second": {"r²SCAN+rVV10": -0.9, "HSE06-D3(BJ)": -1.3, "rev-vdW-DF2": 0.8, "RPBE": 0.4}, "spread_in_decades": 2.1}, {"celsius": 500, "log10_per_second": {"r²SCAN+rVV10": 0.9, "HSE06-D3(BJ)": 0.6, "rev-vdW-DF2": 2.5, "RPBE": 2.1}, "spread_in_decades": 1.9}]}, {"of": "Backwards from the path's end over the saddle. The molecule can desorb instead, so this doesn't rank gases by how readily they react.", "rates": [{"celsius": 300, "log10_per_second": {"r²SCAN+rVV10": 11.1, "HSE06-D3(BJ)": 10.8, "rev-vdW-DF2": null, "RPBE": null}}, {"celsius": 400, "log10_per_second": {"r²SCAN+rVV10": 11.2, "HSE06-D3(BJ)": 10.9, "rev-vdW-DF2": null, "RPBE": null}}, {"celsius": 500, "log10_per_second": {"r²SCAN+rVV10": null, "HSE06-D3(BJ)": 11.0, "rev-vdW-DF2": null, "RPBE": null}}]}]}, "notes": ["Where two minima follow each other on the path, the saddle between them wasn't located. They can differ in conformation or in bonding."], "states": {"about": "All of these are r²SCAN+rVV10's, unless a key names another method. An atom's number is its place in the cell, and a bonded neighbour is any atom within about 1.3 times the sum of the covalent radii, which at a saddle can be a mere contact. Energies count from the surface before the step, with any arriving gas far away. An imaginary wavenumber is from DFT's curvature along a direction that the optimiser's model gave, so its size is a lower limit. Stiff vibrations are the harmonic ones above 1300 cm⁻¹, of the atoms around the reacting bonds alone. Bader's charges are left out where their basins were doubtful, and on a slab with covalent bonds between like atoms, where their signs can mislead. Löwdin's are on another scale, and are too positive by the electrons that their orbitals miss, as their mean shows. Atoms' moments are Hirshfeld's. A slab's gap and edges are those of the whole thin slab at its k-points, surface states and underside included, so they aren't the material's own. Those points omit Γ, so they can overstate even the slab's gap, and serve only to compare states. Where a molecule has no bound empty level, its LUMO is a state of its box. The dipole is the whole cell's, and is positive where its positive end is on top.", "in_order": [{"state": "the surface before the step", "is": "a minimum", "energy_eV": 0.0, "lengths_Å": {"Cl160–H159": 4.11, "Sn10–H159": 1.72, "Ge11–Cl160": 2.19}, "stiff_vibrations_per_cm": [1865, 2052, 2063], "bonded_neighbours_Å": {"Sn10": "H159 1.72, Ge26 2.61, Ge22 2.61, Ge9 2.67", "Ge11": "Cl160 2.19, Ge23 2.45, Ge27 2.45, Ge12 2.51", "H159": "Sn10 1.72", "Cl160": "Ge11 2.19"}, "loewdin_charges_e": {"Sn10": 0.35, "Ge11": 0.31, "H159": -0.06, "Cl160": -0.28, "mean of all atoms": 0.03}, "gap_eV": {"r²SCAN+rVV10": 1.78, "HSE06-D3(BJ)": 2.17}, "band_edges_from_the_vacuum_eV": {"r²SCAN+rVV10": {"highest_filled": -5.26, "lowest_empty": -3.48}, "HSE06-D3(BJ)": {"highest_filled": -5.44, "lowest_empty": -3.27}}, "dipole_e_Å": -0.02}, {"state": "the path's start", "is": "a minimum", "energy_eV": 0.0, "lengths_Å": {"Cl160–H159": 4.11, "Sn10–H159": 1.72, "Ge11–Cl160": 2.19}}, {"state": "the saddle", "is": "a saddle", "energy_eV": 1.94, "lengths_Å": {"Cl160–H159": 1.35, "Sn10–H159": 2.34, "Ge11–Cl160": 3.09}, "angles_deg": {"Sn10–H159–Cl160": 152, "Ge11–Cl160–H159": 131}, "imaginary_wavenumber_per_cm": 69, "stiff_vibrations_per_cm": [1924, 2051, 2054], "bonded_neighbours_Å": {"Sn10": "Ge22 2.63, Ge26 2.63, Ge9 2.68", "Ge11": "Ge27 2.45, Ge23 2.45, Ge12 2.52", "H159": "Cl160 1.35", "Cl160": "H159 1.35"}, "loewdin_charges_e": {"Sn10": 0.19, "Ge11": 0.06, "H159": 0.18, "Cl160": -0.19, "mean of all atoms": 0.03}, "moments_muB": {"cell": 0.0, "Ge11": -0.44, "Sn10": 0.38}, "gap_eV": {"r²SCAN+rVV10": 0.37, "HSE06-D3(BJ)": 0.59}, "dipole_e_Å": 0.07}, {"state": "intermediate 1", "is": "a minimum", "energy_eV": 1.85, "lengths_Å": {"Cl160–H159": 1.3, "Sn10–H159": 2.68, "Ge11–Cl160": 3.82}}, {"state": "the path's end", "is": "a minimum", "energy_eV": 1.85, "lengths_Å": {"Cl160–H159": 1.3, "Sn10–H159": 2.7, "Ge11–Cl160": 3.91}, "stiff_vibrations_per_cm": [2049, 2053, 2624], "bonded_neighbours_Å": {"Sn10": "Ge26 2.63, Ge22 2.64, Ge9 2.69", "Ge11": "Ge23 2.46, Ge27 2.46, Ge12 2.52", "H159": "Cl160 1.30", "Cl160": "H159 1.30"}, "loewdin_charges_e": {"Sn10": 0.17, "Ge11": 0.04, "H159": 0.23, "Cl160": -0.19, "mean of all atoms": 0.03}, "moments_muB": {"cell": 0.0, "Ge11": -0.52, "Sn10": 0.47}, "gap_eV": {"r²SCAN+rVV10": 0.56, "HSE06-D3(BJ)": 0.85}, "dipole_e_Å": 0.05}, {"state": "the surface after the step", "is": "a minimum", "stiff_vibrations_per_cm": [2044, 2049], "bonded_neighbours_Å": {"Sn10": "Ge26 2.64, Ge22 2.64, Ge9 2.70", "Ge11": "Ge27 2.46, Ge23 2.46, Ge12 2.52"}, "loewdin_charges_e": {"Sn10": 0.21, "Ge11": 0.02, "mean of all atoms": 0.03}, "moments_muB": {"cell": 0.0, "Ge11": -0.54, "Sn10": 0.53}, "gap_eV": {"r²SCAN+rVV10": 0.71, "HSE06-D3(BJ)": 1.01}, "band_edges_from_the_vacuum_eV": {"r²SCAN+rVV10": {"highest_filled": -4.99, "lowest_empty": -4.28}, "HSE06-D3(BJ)": {"highest_filled": -5.13, "lowest_empty": -4.12}}, "dipole_e_Å": 0.18}, {"state": "the leaving gas", "is": "a molecule of HCl", "lengths_Å": {"Cl160–H159": 1.28}, "stiff_vibrations_per_cm": [2971], "bonded_neighbours_Å": {"H159": "Cl160 1.28", "Cl160": "H159 1.28"}, "loewdin_charges_e": {"H159": 0.28, "Cl160": -0.19, "mean of all atoms": 0.05}, "homo_lumo_gap_eV": {"r²SCAN+rVV10": 7.77, "HSE06-D3(BJ)": 8.29}}]}, "structures": {"about": "Positions in Å of the reacting groups and the atoms that hold them, with the vacuum along +z. The slab is periodic in its plane, so two bonded atoms may be printed a cell apart. The minima and saddles are r²SCAN+rVV10's.", "the path's start": "Ge9 0.61 8.00 15.39; Sn10 3.28 8.00 15.55; Ge11 8.77 8.00 15.26; Ge12 11.28 8.00 15.33; Ge22 3.91 5.93 14.08; Ge23 8.11 5.97 14.06; Ge26 3.91 10.07 14.08; Ge27 8.11 10.03 14.06; H159 3.88 8.00 17.16; Cl160 7.98 8.00 17.31", "the saddle": "Ge9 0.55 8.00 15.39; Sn10 3.22 8.00 15.59; Ge11 8.79 8.00 15.33; Ge12 11.31 8.00 15.33; Ge22 3.91 5.95 14.08; Ge23 8.12 6.00 14.08; Ge26 3.91 10.05 14.09; Ge27 8.12 10.00 14.08; H159 5.06 8.00 17.03; Cl160 6.38 8.00 17.27", "the path's end": "Ge9 0.58 8.00 15.39; Sn10 3.27 8.00 15.58; Ge11 8.74 8.00 15.38; Ge12 11.26 8.00 15.33; Ge22 3.92 5.94 14.07; Ge23 8.11 6.01 14.08; Ge26 3.91 10.06 14.07; Ge27 8.11 9.99 14.08; H159 5.11 6.85 17.17; Cl160 6.13 6.25 17.71"}, "run_times": ["relaxations with the learned potential PET-MAD and D3(BJ) (160 atoms): 36 s on 8 vCPUs (Intel Xeon).", "search for the step's paths with the learned potential PET-MAD and D3(BJ) (160 atoms): 569 s on 16 vCPUs (Intel Xeon).", "r²SCAN+rVV10 relaxation in our DFT code, with the learned potential PET-MAD choosing the steps, 4 runs (158 to 160 atoms): 148 to 636 s each on 16 vCPUs (AMD EPYC, Intel Xeon).", "r²SCAN+rVV10 single point in our DFT code, with a search for lower electronic states, 9 runs (158 to 160 atoms): 405 to 1,414 s each on 16 vCPUs (AMD EPYC, Intel Xeon).", "r²SCAN+rVV10 search for saddles and their ends in our DFT code, with the learned potential PET-MAD choosing the steps (160 atoms): 17,350 s on 16 vCPUs (Intel Xeon).", "r²SCAN+rVV10 relaxation of a molecule in our DFT code, with the learned potential PET-MAD choosing the steps (2 atoms): 35 s on 8 vCPUs (Intel Xeon).", "r²SCAN+rVV10 single point of a molecule in our DFT code, with a search for lower electronic states (2 atoms): 47 s on 8 vCPUs (Intel Xeon).", "rev-vdW-DF2 single point of a molecule in our DFT code, with a search for lower electronic states (2 atoms): 15 s on 8 vCPUs (AMD EPYC 9755).", "RPBE single point of a molecule in our DFT code, with a search for lower electronic states (2 atoms): 6 s on 8 vCPUs (AMD EPYC 9755).", "HSE06-D3(BJ) single point of a molecule in our DFT code, with a search for lower electronic states (2 atoms): 15 s on 8 vCPUs (AMD EPYC 9755).", "rev-vdW-DF2 single point in our DFT code, with a search for lower electronic states (160 atoms): 295 s on 16 vCPUs (Intel Xeon).", "RPBE single point in our DFT code, with a search for lower electronic states (160 atoms): 516 s on 16 vCPUs (Intel Xeon).", "HSE06-D3(BJ) single point in our DFT code, with a search for lower electronic states (160 atoms): 38 s on one H100.", "rev-vdW-DF2 single points on 3 structures in our DFT code, with a search for lower electronic states (160 atoms): 3,546 s on 16 vCPUs (Intel Xeon).", "RPBE single points on 3 structures in our DFT code, with a search for lower electronic states (160 atoms): 1,978 s on 16 vCPUs (AMD EPYC 9755).", "HSE06-D3(BJ) single points on 3 structures in our DFT code, with a search for lower electronic states (160 atoms): 124 s on one H100.", "r²SCAN+rVV10 force constants by finite differences in our DFT code, 4 runs (158 to 160 atoms): 2,410 to 10,050 s each on 16 vCPUs (AMD EPYC, Intel Xeon).", "r²SCAN+rVV10 force constants by finite differences in our DFT code (2 atoms): 22 s on 8 vCPUs (AMD EPYC)."]}